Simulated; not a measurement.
{"formula": "Sc4O", "space_group": "Cmce", "property": "magnetic ground state among collinear orders", "method": {"name": "r²SCAN", "program": "dft", "known_error": "On metals with no moment on V to Ni or in an f shell in our tests, it told rightly whether a magnet has a net moment or is an antiferromagnet in 4 of 7, gave moments to 7 of 18 that have no magnetic order, and made weak magnets' moments several times too large. Its competing phases and elements may have used one too. Put on one zero, their energies agreed within 0.13 meV per atom in nine of ten, but about one magnetic run in fifty ended in another state."}, "notes": ["The moments are spins alone, and a site's is that within a sphere whose radius is about 0.4 of its atom's shortest bond.", "A label such as Sc1 counts that element's sites, in the structure's order.", "r²SCAN can give a metal moments that are too large, or that the real one lacks, and can choose the wrong order."], "caution": "Some of these results are doubtful; see the notes after them.", "structure": {"cell": {"a": 6.4, "b": 11.4, "c": 5.305}, "sites": [["Sc", "8e", 0.25, 0.0706, 0.25], ["Sc", "8f", 0, 0.1681, 0.7818], ["O", "4a", 0, 0, 0]], "relaxed_in": "r²SCAN", "starting_structure": "a calculated one from the Alexandria database"}, "values": {"magnetic_order": "ferromagnetic", "kind_of_order_is_decided_in_this_method": false, "net_moment_μB_per_formula_unit": 2.52, "magnetisation_T": 0.3, "site_moments_μB": {"Sc1": 0.22, "Sc2": 0.23}, "spin_polarisation_at_fermi_level_percent": -50, "list_of_orders": [{"order": "parallel spins", "energy_meV_per_magnetic_atom": 0}, {"order": "spins opposed in none of the Sc2–Sc2 pairs at 3.22 Å and all at 4.48 Å (0.2 μB on only half of the Sc)", "energy_meV_per_magnetic_atom": 3.2}, {"order": "spins opposed in half of the Sc1–Sc1 pairs at 3.10 Å, none of the Sc2–Sc2 pairs at 3.22 Å, half of the bridged Sc1–Sc1 pairs at 4.46 Å, half of the Sc2–Sc2 pairs at 4.48 Å and half of the Sc1–Sc1 pairs at 4.87 Å (0.2 μB on only 3/4 of the Sc)", "energy_meV_per_magnetic_atom": 6.6}]}, "ground_state": {"method": "r²SCAN", "program": "dft", "energy_above_hull_meV_per_atom": 20}, "notes_on_the_results": {"notes": ["By their coarse meshes of k-points, the list's energies can be several meV off.", "The polarisation is averaged over about 0.1 eV, and is negative since it favours the minority spin.", "The magnetic order is undecided, since the lowest states are too close to rank with confidence. One of them has opposed spins and no net moment, and the values are for another. The pairs that O bridges at over 140° are Sc–O–Sc at 4.46 Å (180°) and 4.48 Å (180°).", "This is the lowest state found from 18 collinear starts. The list's distances and energies, per Sc, are from rougher runs with fewer k-points, on the structure relaxed from parallel spins. With the two compared states relaxed and with the full k-points, the best other state lies 2.8 meV per Sc higher. The list leaves out further states, from +24 up."]}}